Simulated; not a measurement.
{"property": "XPS core-level shifts at a defect", "host": "monoclinic HfO₂", "formula": "HfO2", "space_group": "P2_1/c", "defect": "Al on a site of Hf next to an interstitial H", "symbol": "Al_Hf–H_i(0)", "charge": 0, "series": ["Core-level shifts of Al in monoclinic HfO₂", "Core-level shifts of the host's atoms around a guest on a site of Hf next to an interstitial H in monoclinic HfO₂"], "method": "Every value is calculated by DFT, and not measured, in the plane-wave PAW program VASP 6.6.1. The cell has 144 sites, on a lattice from r²SCAN in our DFT code, with one mean-value k-point, a cutoff of 410 eV and the PAW files Al_GW, H, Hf_sv_GW and O. The start is the lowest state of this charge in an earlier search of many sites, shapes and spins, in r²SCAN and HSE06. Its relaxation is in the meta-GGA r²SCAN, as a closed shell. That state's bonds, charges and core levels are used to choose at most three atoms, within 5.5 Å of the defect. On that structure, r²SCAN, the screened hybrid HSE06 and the GGA PBEsol give each one's binding energy as the difference of two total energies (ΔSCF), without and with a whole core hole. Its electron leaves the cell, the valence electrons relax, and the atoms and the other core electrons are held. The hole has no spin, and there is no spin–orbit coupling. Such an energy holds a constant of the PAW file, so only its shift is given, from a reference in the same supercell. Our own code aligns each cell with the perfect one by its far atoms' core levels, and takes out the potential of a charged defect's images, as Kumagai and Oba's point charges (Phys. Rev. B 89, 195205) in the crystal's calculated static permittivity. Bader charges are from critic2, with the smooth valence density summed in the whole density's basins, so they can differ from all-electron ones. The warm-ups start from neutral atoms' density, which in a charged cell draws a harmless warning from VASP's mixer (BRMIX).", "definitions": "A positive shift is to a higher binding energy. It's that between two peaks of one sample, with one Fermi level, in the limit of few defects. A defect that moves the Fermi level also moves all the peaks together, which isn't counted. A charged defect's own potential is counted, with no screening by free carriers or by a nearby defect of the other sign. The initial-state part is from the Kohn–Sham core level in the ground state, and the screening part is the rest, which is negative where the electrons screen the hole better than at the reference. The final state is the one that an SCF with a closed shell reached, and there are no satellites, widths or intensities. Few atoms lie beside a dilute defect, so a shift doesn't show that its peak could be seen. A small v is a vacancy.", "lab_check": "This method missed its lab check, whose mark was a mean miss of 25%. On 36 shifts of a host's atom with one or two known bonds changed, r²SCAN's mean miss was 0.63 eV, or 56% of the measured shifts' mean size (59% in HSE06 and 52% in PBEsol). Of the 34 that were measured at 0.3 eV or more, it gave 33 the right sign and 1 almost no shift, but it gave the smaller shift of Si–H in silicon the wrong sign. All are lines of O, C, Si, Ge or As, so no metal's line was checked, and none was measured at a lone defect in a bulk crystal. They are of the same bond at a surface, at an interface or in a film, where its strain, screening and charge differ. Our shift was too large in 13 of the 14 where our defect was charged (mostly O–H), and too small in 15 of the 22 where it was neutral. On 6 shifts between two forms of a guest, mostly in heavily doped or implanted samples, r²SCAN's mean miss was 2.55 eV (89%), with every sign right. Most of that miss is from two shifts in SiO₂ between forms of opposite charge, which it made about 2.5 times too large.", "known_error": "In our tests in r²SCAN, a cell about twice as large moved 35 shifts at 16 charged defects by a mean 0.02 eV (1.5% of their mean size) and at most 0.08, and 12 shifts at 6 neutral ones by a mean 0.04 eV (6%) and at most 0.15, at a deep defect in silicon. A cutoff of 600 eV with harder PAW files for the light elements moved 20 shifts by a mean 0.01 eV (0.7%). Like atoms' core levels in the perfect cells differ by up to 0.04 eV, and mostly by under 0.01, so a shift of under 0.1 eV means little. Searching 61 defects again, with three times the random moves, found a lower state at 7 of their 183 stable charges (4%).", "notes": ["H has no core level.", "In our tests on a few gas molecules, the frozen core of this PAW file for Al put two Al 2p shifts a mean 0.15 eV (12%) off all-electron ΔSCF's in PySCF."], "lines": [{"line": "Al 2p", "atom": "Al1", "which": "the defect's own Al", "neighbours_in_r²SCAN": "6 O at 1.87 to 2.18 Å", "Bader_charge_in_r²SCAN_e": 2.52, "against": "the line of Al_Hf(-1) in the same crystal", "shift_eV": {"r²SCAN": 0.23, "HSE06": 0.24, "PBEsol": 0.21}, "agreement_between_methods": "The three methods agree on the sign. They span 0.03 eV, or 13% of their mean size.", "parts_in_r²SCAN_eV": {"initial_state": 0.21, "screening": 0.02}, "alignment_and_images_included_in_r²SCAN_eV": 0.21, "reference_sites_in_r²SCAN": [{"neighbours": "6 O at 1.85 to 2.12 Å", "Bader_charge_e": 2.52}]}, {"line": "O 1s", "atom": "O3", "which": "an O that is bonded to H, and is on or near a site of its own, 1.0 Å from the nearest part of the defect", "neighbours_in_r²SCAN": "1 H at 0.98 Å, 1 Al at 2.18 Å and 2 Hf at 2.26 to 2.28 Å", "Bader_charge_in_r²SCAN_e": -1.4, "against": "the line of O on the same kind of site in the perfect crystal", "shift_eV": {"r²SCAN": 1.94, "HSE06": 1.93, "PBEsol": 1.76}, "shift_from_the_mean_line_of_all_its_sites_eV": {"r²SCAN": 1.69, "HSE06": 1.67, "PBEsol": 1.52}, "agreement_between_methods": "The three methods agree on the sign. They span 0.18 eV, or 10% of their mean size.", "parts_in_r²SCAN_eV": {"initial_state": 1.25, "screening": 0.69}, "alignment_and_images_included_in_r²SCAN_eV": -0.06, "reference_sites_in_r²SCAN": [{"share": 0.5, "neighbours": "4 Hf at 2.14 to 2.25 Å", "Bader_charge_e": -1.35, "shift_from_the_mean_eV": 0.24}, {"is_this_atom's": true, "share": 0.5, "neighbours": "3 Hf at 2.04 to 2.14 Å", "Bader_charge_e": -1.29, "shift_from_the_mean_eV": -0.24}]}, {"line": "O 1s", "atom": "O16", "which": "of the O at and around the defect, the one with the largest negative initial-state shift, which is on or near a site of its own, 2.9 Å from the nearest part of the defect", "neighbours_in_r²SCAN": "3 Hf at 2.05 to 2.11 Å", "Bader_charge_in_r²SCAN_e": -1.3, "against": "the line of O on the same kind of site in the perfect crystal", "shift_eV": {"r²SCAN": -0.63, "HSE06": -0.66, "PBEsol": -0.6}, "shift_from_the_mean_line_of_all_its_sites_eV": {"r²SCAN": -0.39, "HSE06": -0.4, "PBEsol": -0.36}, "agreement_between_methods": "The three methods agree on the sign. They span 0.06 eV, or 10% of their mean size.", "parts_in_r²SCAN_eV": {"initial_state": -0.67, "screening": 0.04}, "alignment_and_images_included_in_r²SCAN_eV": -0.06, "reference_sites_in_r²SCAN": [{"is_this_atom's": true, "share": 0.5, "neighbours": "4 Hf at 2.14 to 2.25 Å", "Bader_charge_e": -1.35, "shift_from_the_mean_eV": 0.24}, {"share": 0.5, "neighbours": "3 Hf at 2.04 to 2.14 Å", "Bader_charge_e": -1.29, "shift_from_the_mean_eV": -0.24}]}], "structure_in_r²SCAN": {"shape": "One Al lies 0.41 Å from a 7-fold site of Hf, with 6 O at 1.87 to 2.18 Å and 1 H at 2.24 Å. One H lies between the sites, with 1 O at 0.98 Å. Those two atoms are 2.24 Å apart.", "largest_force_eV_per_Å": 0.02, "triplet_above_the_closed_shell_at_this_structure_and_k_point_eV": 4.7, "nearest_and_most_shifted_atoms": {"columns": "atom, x, y and z (Å from the defect's middle), Bader charge (e), and initial-state shift (eV; Al 2p, Hf 4f and O 1s) from its own site in the perfect crystal, or for one of the defect's own atoms from its reference", "rows": ["Al1 0.835 -0.364 -0.655 +2.52 +0.21", "H2 -0.835 0.364 0.656 +0.64 –", "O3 -0.326 1.153 0.392 -1.40 +1.25", "O4 -0.833 -1.209 -0.620 -1.40 -0.16", "O5 1.858 -1.678 -1.557 -1.43 -0.02", "O6 0.099 0.460 -2.218 -1.38 -0.20", "O7 2.291 0.872 -1.187 -1.44 -0.26", "O8 1.478 -1.417 0.962 -1.43 -0.27", "O9 -0.804 0.548 3.015 -1.30 +0.00", "O10 -3.128 0.921 1.318 -1.36 +0.09", "Hf11 -2.113 2.503 0.098 +2.64 +0.24", "Hf12 0.440 2.032 2.350 +2.65 -0.05", "O13 -1.323 -2.016 1.989 -1.29 +0.04", "O14 -2.714 1.004 -1.287 -1.36 +0.08", "Hf15 -2.531 -0.557 2.760 +2.64 +0.01", "O16 2.064 1.103 1.509 -1.30 -0.67", "Hf17 2.591 -0.507 2.680 +2.65 -0.17", "O18 4.209 3.944 -0.614 -1.30 -0.18"]}, "references": {"Al_Hf(-1)": "One Al lies on a 7-fold site of Hf, with 6 O at 1.85 to 2.12 Å."}, "primitive_cell_Å": ["5.1136 0.0000 -0.0068", "0.0000 5.1816 0.0000", "-0.8647 0.0000 5.2237"], "supercell_matrix": [[-1, 2, -1], [1, 2, 1], [2, -1, -1]], "nearest_image_Å": 12.4}, "run_times": ["r²SCAN relaxation in VASP, with core levels and a triplet's single point, 2 runs (144 to 145 atoms): 535 to 776 s each on 16 vCPUs (AMD EPYC).", "r²SCAN relaxation of the perfect cell in VASP, with core levels and Bader charges (144 atoms): 341 s on 16 vCPUs (AMD EPYC).", "r²SCAN single point in VASP, and its Bader charges in critic2, 3 runs (144 to 145 atoms): 180 to 321 s each on 16 vCPUs (AMD EPYC, Intel Xeon).", "r²SCAN single points without a core hole and with each, in VASP, from a semilocal warm-up, 3 runs (144 to 145 atoms): 285 to 1,141 s each on 16 vCPUs (AMD EPYC, Intel Xeon).", "HSE06 single point without a core hole, in VASP, from a semilocal warm-up, 3 runs (144 to 145 atoms): 1,096 to 1,587 s each on 16 vCPUs (AMD EPYC, Intel Xeon).", "HSE06 single point with a core hole, in VASP, from a semilocal warm-up, 6 runs (144 to 145 atoms): 1,254 to 1,488 s each on 16 vCPUs (AMD EPYC, Intel Xeon).", "PBEsol single points without a core hole and with each, in VASP, from a semilocal warm-up, 3 runs (144 to 145 atoms): 393 to 549 s each on 16 vCPUs (AMD EPYC, Intel Xeon).", "PBEsol single point without a core hole, in VASP, from a semilocal warm-up (144 atoms): 222 s on 16 vCPUs (AMD EPYC)."]}